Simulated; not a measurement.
{"formula": "C7H4O2ClF", "space_group": "P-1", "property": "orbital make-up of the electronic states", "method": {"name": "r²SCAN+rVV10, with Löwdin's projections of the states", "program": "our DFT code", "known_error": "In our tests on 61 crystals, our DFT code and VASP agreed within 0.05 eV on a centre and 1 point on a share nine times in ten, but another choice of orbitals often changes a share by 10 to 60% of itself, and typically moves a centre by 0.1 eV, or by 0.3 for an early metal's d and 0.7 for a metal's p."}, "notes": ["Our DFT code projects the states on free atoms' orbitals, made orthogonal by Löwdin's method, and our own script averages over energy, so counts and shares are approximate.", "A shell's centre is the mean energy of the middle 80% of its filled states, over all its element's atoms, and its marks are the means around their 10% and 90% points. Its count includes its share of the bonds, so a formally empty shell has one too.", "Energies are from the valence-band top, and states are counted down to −12 eV. A shell may have gaps between its marks, so its centre is a mean and needn't be a level. Weight in a distant band can pull a mark far out, and the centre too.", "The shares of the highest filled and the lowest empty state are means over any states that are degenerate with them. Those within 0.3 eV can differ, since a flatter band nearby can outweigh that state.", "The rest of the states lies in shells that aren't named, such as most elements' outer s, or in no orbital, as between the atoms.", "The remaining notes are on the crystal's structure and ground state.", "In a crystal of molecules, the gap in r²SCAN+rVV10 was typically 35 to 45% narrower than by G₀W₀ in our tests."], "caution": "Some of these results are doubtful; see the notes after them.", "values": {"filled_shells": {"C 2p": {"electrons_per_atom": 2.6, "centre_eV": -4.82, "lower_mark_eV": -9.4, "upper_mark_eV": -0.6}, "H 1s": {"electrons_per_atom": 0.6, "centre_eV": -6.02, "lower_mark_eV": -10.1, "upper_mark_eV": -3.1}, "O 2p": {"electrons_per_atom": 4.7, "centre_eV": -4.01, "lower_mark_eV": -8.5, "upper_mark_eV": -1.0}, "Cl 3p": {"electrons_per_atom": 5.0, "centre_eV": -2.61, "lower_mark_eV": -6.0, "upper_mark_eV": -0.5}, "F 2p": {"electrons_per_atom": 5.3, "centre_eV": -5.64, "lower_mark_eV": -8.9, "upper_mark_eV": -2.8}}, "shares_within_0.3_eV_of_the_valence_band_top_percent": {"C 2p": 71, "Cl 3p": 22, "O 2p": 4, "F 2p": 3, "the rest": 1}, "shares_within_0.3_eV_of_the_conduction_band_bottom_percent": {"C 2p": 74, "O 2p": 18, "F 2p": 2, "Cl 3p": 2, "the rest": 4}, "shares_of_the_highest_filled_state_percent": {"C 2p": 74, "Cl 3p": 15, "O 2p": 5, "F 2p": 4, "the rest": 1}, "shares_of_the_lowest_empty_state_percent": {"C 2p": 73, "O 2p": 17, "F 2p": 3, "Cl 3p": 1, "the rest": 6}}, "structure": {"cell": {"a": 3.646, "b": 7.672, "c": 11.869, "alpha": 77.06, "beta": 86.29, "gamma": 77.33}, "sites": [["C", "2i", 0.0058, 0.0685, 0.2301], ["C", "2i", 0.0338, 0.3009, 0.7023], ["C", "2i", 0.1245, 0.7629, 0.1891], ["C", "2i", 0.1402, 0.0027, 0.6633], ["C", "2i", 0.1389, 0.9489, 0.1581], ["C", "2i", 0.1625, 0.1842, 0.6276], ["C", "2i", 0.2793, 0.6454, 0.107], ["H", "2i", 0.0162, 0.2121, 0.2056], ["H", "2i", 0.2821, 0.2335, 0.5439], ["H", "2i", 0.2591, 0, 0.0748], ["H", "2i", 0.4347, 0.3618, 0.0338], ["O", "2i", 0.2453, 0.4859, 0.1188], ["O", "2i", 0.4605, 0.727, 0.018], ["Cl", "2i", 0.0866, 0.5233, 0.6534], ["F", "2i", 0.2707, 0.8909, 0.5907]], "relaxed_in": "r²SCAN+rVV10", "starting_structure": "a measured one from the Crystallography Open Database"}, "ground_state": {"method": "r²SCAN+rVV10", "program": "our DFT code", "energy_above_hull_meV_per_atom": 231, "magnetic_order": "none"}, "notes_on_the_results": {"notes": ["What a shell has below the lowest energy that is counted, as in the 2s bands of N, O and F, is left out, so its count can be short. That limit may run through a band here, so the marks and centres of H 1s may depend on it."]}, "run_times": {"this_property": ["Our DFT code, r²SCAN+rVV10 single point with density of states (30 atoms, 84 k-points, 640-point k-mesh for the density of states): 59 s on 16 vCPUs (AMD EPYC)."]}}